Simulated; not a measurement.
{"formula": "Zn(IO3)(OH)", "space_group": "Cc", "property": "band gap under pressure", "method": {"name": "r²SCAN+rVV10, from cells of slightly less and more volume with the shape and atoms relaxed, at 0 K", "program": "dft", "known_error": "In our tests of r²SCAN on nine mostly stiff crystals without moments, the gap's dE/d ln V was on average 1.0 eV from the measured one and its dE/dP 7 meV per GPa, though a soft crystal's error per GPa can be many times that."}, "notes": ["Its molecules, chains or layers are only weakly bound to one another, so the modulus, and any slope per GPa, is rough.", "The slopes leave out spin–orbit coupling, which can change them.", "The remaining notes are on the crystal's structure and ground state.", "The gap in r²SCAN+rVV10 is typically 20 to 30% too narrow, by our tests."], "caution": "Some of these results are doubtful; see the notes after them.", "values": {"gap_slope_with_pressure_meV_per_GPa": -31.6, "gap_slope_with_log_volume_eV": 0.98, "least_direct_gap_slope_with_log_volume_eV": 1.45, "hydrostatic_bulk_modulus_GPa": 31.0}, "structure": {"cell": {"a": 5.522, "b": 11.221, "c": 6.261, "beta": 96.69}, "sites": [["Zn", "4a", 0, 0.0451, 0], ["H", "4a", 0.2035, 0.4356, 0.7538], ["I", "4a", 0.3845, 0.1808, 0.7186], ["O", "4a", 0.1517, 0.343, 0.406], ["O", "4a", 0.1518, 0.1927, 0.9026], ["O", "4a", 0.3267, 0.0278, 0.6291], ["O", "4a", 0.3799, 0.4301, 0.7813]], "relaxed_in": "r²SCAN+rVV10", "starting_structure": "a calculated one from the Materials Project"}, "ground_state": {"method": "r²SCAN+rVV10", "program": "dft", "energy_above_hull_meV_per_atom": 56, "band_gap_eV": 3.92, "band_gap_with_spin_orbit_eV": 3.83, "magnetic_order": "none"}, "notes_on_the_results": {"notes": ["With 2% less and more volume (steps of 0.02 in ln V), and the shape and atoms relaxed, the pressure changes by +0.66 and −0.58 GPa, which is a bulk modulus of 31.0 GPa. Each 1% of volume changes a by 0.29%, b by 0.40% and c by 0.30%, and the angles too.", "The r²SCAN+rVV10 gap changes by −18 meV when squeezed and by +22 meV when stretched, so dE/d ln V is 0.98 eV and dE/dP is −31.6 meV per GPa.", "The least direct gap changes by −28 meV when squeezed and by +30 meV when stretched, so its dE/d ln V is 1.45 eV and its dE/dP is −46.9 meV per GPa.", "Its elastic constants didn't settle whether the structure is mechanically stable, and these results are for it with its symmetry kept.", "A slope of under 1 eV in the volume is within the method's error, so even its sign is unsure.", "The remaining notes are on the crystal's structure and ground state.", "Another structure of this formula, in space group Cc too but with its atoms arranged differently, lies 6 meV per atom below the crystal."]}, "run_times": {"this_property": ["r²SCAN+rVV10 relaxation in a fixed cell, 9 runs (14 atoms, 240 k-points): from 13 s (1 step) to 38 s (7 steps) on 16 vCPUs (AMD EPYC), summing to 4.2 min.", "r²SCAN+rVV10 single point with band energies, 3 runs (14 atoms, 48 k-points): from 7 s (bands at 67 k-points) to 8 s (bands at 50 k-points) on 16 vCPUs (AMD EPYC), summing to 22 s.", "Together these used 72 vCPU-minutes."]}}